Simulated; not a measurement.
{"formula": "MnHfBr6", "space_group": "P-31c", "property": "lattice thermal conductivity", "of": {"temperature_K": 600}, "method": {"name": "the phonons' Boltzmann equation with three-phonon, four-phonon and isotope scattering but none by spins, and wave-like tunnelling between branches, on forces from r²SCAN+U+rVV10", "program": "The DFT code, phono3py 4.13 and FourPhonon 1.3, with our own scripts for the force constants", "known_error": "In our tests near 300 K, some in PBEsol, crystals that were too anharmonic for this method or had imaginary modes came out at 0.3 to 4 times the measured value."}, "notes": ["The crystal is taken as perfectly ordered, and any mixing of its elements on one kind of site, as in a solid solution, would usually lower the conductivity, and greatly if their masses differ widely.", "The forces are those of the antiferromagnetic state that was calculated, at 0 K. Heat that the spins carry is left out, and so is their scattering of phonons. That scattering would lower the lattice's part, above all where the spins are disordered. In our test at 300 K, MnF₂, MnO and MnTe, and NiO and Fe₂O₃ with a U, came out at 0.7 to 1.4 times their measured conductivities, but Cr₂O₃ at 3.4 times.", "Wavevectors q are in the reciprocal axes of the conventional cell.", "The values leave out spin–orbit coupling.", "The remaining notes are on the crystal's structure and ground state.", "In our tests on five chlorides and bromides, the gap in r²SCAN with a U was up to 1.5 eV too narrow.", "r²SCAN+U+rVV10 can choose the wrong magnetic order, or give one to a crystal that really has none."], "caution": "Some of these results are doubtful; see the notes after them.", "values": {"conductivity_W_per_m_K": null}, "structure": {"cell": {"a": 6.648, "c": 12.437}, "sites": [["Mn", "2a", 0, 0, 0.25], ["Hf", "2c", "1/3", "2/3", 0.25], ["Br", "12i", 0.0189, 0.3418, 0.1277]], "relaxed_in": "r²SCAN+U+rVV10 (U = 1.7 eV on Mn)", "starting_structure": "a calculated one, made by putting other elements into a structure from the Materials Project or the Crystallography Open Database and relaxing it with the learned potential PET-OMat"}, "ground_state": {"method": "r²SCAN+U+rVV10", "program": "dft", "energy_above_hull_meV_per_atom": 0, "magnetic_order": "antiferromagnetic"}, "notes_on_the_results": {"notes": ["The conductivity isn't settled, since at 600 K the calculated widths of its phonons are on average 8.9% of their frequencies, and we trust this perturbation theory only up to 8%. The fitted force constants give no imaginary phonon.", "Much of the heat would pass by tunnelling between modes, which this method overestimates in a crystal of weakly bound layers, chains or molecules. The solution itself came to 0.55 W/(m K), as a mean over directions. That and the figures below may be far off, and count as no values. In our tests, crystals that were too anharmonic mostly came out at 0.4 to 0.9 times their measured conductivities, but CuI at 4 times. The force constants were fitted to the forces in 84 randomly displaced supercells, with Born charges found by perturbation theory with PBEsol+U, on the crystal as relaxed in that, with a U of 3.9 eV on Mn.", "By direction, the solution came to 0.69 W/(m K) in the plane of a and b, and 0.26 along c. The lowest isn't settled, since much of it is tunnelling between modes, which this method overestimates across weakly bound layers or chains.", "The heat capacity is 1.38 MJ/(m³ K). In displacements as large as classical thermal motion's, the cubic forces are 29% of the harmonic ones. The strongest bonds set that figure, which says little of a loosely held atom. Over all the modes, most of which carry little heat, the phonons' widths are on average 8.9% of their frequencies. Four-phonon collisions make 21% of the scattering of those that carry the heat.", "Half of the heat is carried by phonons below 25 cm⁻¹, and nine tenths below 53, in a spectrum that reaches 238 and whose widest gap runs from 119 to 144. Half is carried by free paths of over 7.0 nm, in modes that hold 1.2% of the heat capacity. Half is carried by phonons that are faster than 1.4 km/s, and half by those that live longer than 4.5 ps. These medians follow whichever modes still carry the heat, so more scattering can raise them.", "By frequency, in steps of 10 cm⁻¹ from zero, the shares of the heat are 3, 39, 20, 17, 10, 4, 1 and 2%, with 5% above 80. By branch, counted from the lowest at each wavevector, the first 6 carry 19, 20, 23, 10, 12 and 5%, and the other 42 together 12%.", "These are the 8 modes with the largest shares of the heat on this mesh of 405 wavevectors, each with its number of equivalent wavevectors, its frequency, speed and lifetime, and their joint share: branch 3 at q = (1/9, 0, 0), ×6, 18 cm⁻¹, 2.7 km/s, 19 ps, 8.4%; branch 3 at q = (1/9, 0, 1/5), ×12, 19 cm⁻¹, 2.5 km/s, 10.0 ps, 6.2%; branch 2 at q = (1/9, 0, 0), ×6, 10 cm⁻¹, 1.5 km/s, 30 ps, 4.4%; branch 1 at q = (1/9, 0, 1/5), ×12, 12 cm⁻¹, 1.5 km/s, 18 ps, 4.0%; branch 2 at q = (1/9, 0, 1/5), ×12, 13 cm⁻¹, 1.6 km/s, 15 ps, 3.7%; branch 1 at q = (1/9, 0, 0), ×6, 7 cm⁻¹, 1.2 km/s, 16 ps, 1.6%; branch 3 at q = (0, 0, 1/5), ×2, 12 cm⁻¹, 2.2 km/s, 18 ps, 1.5%; branch 2 at q = (1/9, 1/9, 0), ×6, 18 cm⁻¹, 1.5 km/s, 12 ps, 1.3%. The modes nearest Γ also stand for the longer waves that the mesh misses, so their shares, and those of the lowest frequencies, depend on the mesh. The four-phonon rates are sampled at random, so the lifetime and share of a mode that is scattered mostly that way can be far off.", "It would be 22% higher without four-phonon scattering, the same with one isotope of each element, and 2% lower by relaxation times, which treat every collision as resisting the flow. Tunnelling between modes gives 29% of it, or 0.16 W/(m K), which is left out of the shares of the heat above. Our own correction for the longest sound waves, which phono3py's mesh samples poorly, gives 9% of the conductivity. In grains of 100 nm, whose walls scatter every phonon, it is 0.50 W/(m K), or 91% as much. That includes 0.16 W/(m K) of tunnelling, which was calculated again with the walls' scattering added to the modes' widths. Of the heat in those grains, tunnelling aside, half is carried below 27 cm⁻¹ and nine tenths below 57, and the lowest three branches carry 57%. Tunnelling isn't calculated again for the mean values without four-phonon scattering and with one isotope of each element, but is held at 0.16 W/(m K).", "By the fitted force constants, the lowest optical mode at Γ is 20 cm⁻¹, moving the atoms mostly perpendicular to c, with 65% of its kinetic energy on Br and 27% on Hf; and the lowest mode of the waves that double the cell, at A, is 14 cm⁻¹, moving the atoms mostly perpendicular to c, with 66% of its kinetic energy on Br and 26% on Hf. Under 40 cm⁻¹ the fit can be off by tens of cm⁻¹, and can hide a weak instability. A mode can be low because its atoms are heavy, so these shares needn't show which atom is held most loosely.", "At 600 K its phonons are strongly damped. Heat then also shifts their frequencies, which is left out, and can change the value by a third or more.", "A separate calculation of its harmonic spectrum, by frozen waves, found no imaginary mode at its own wavevectors."]}, "run_times": {"this_property": ["Drawing of randomly displaced supercells: 1 s on 4 vCPUs (AMD EPYC).", "r²SCAN+U+rVV10 single point, 88 runs (spin-polarised): from 8 s (48 atoms, 2 k-points) to 37 s (80 atoms, 4 k-points) on 16 vCPUs, summing to 28 min.", "PBEsol+U single point (16 atoms, 32 k-points, spin-polarised): 16 s on 4 vCPUs (Intel Xeon).", "PBEsol+U relaxation, 2 runs (16 atoms, spin-polarised): 9 s (108 k-points, 2 steps) and 23 s (32 k-points, 8 steps) on 16 vCPUs.", "PBEsol+U single point with band energies, 2 runs (16 atoms, 108 k-points, spin-polarised): 14 s (bands at 28 k-points) and 29 s (bands at 25 k-points) on 16 vCPUs (AMD EPYC).", "PBEsol+U DFPT permittivity and Born charges with their ground state (16 atoms, 48 k-points, further k-points of its own for the field's response, spin-polarised): 45 s on 16 vCPUs (AMD EPYC).", "phono3py and FourPhonon, phonon Boltzmann transport with three-phonon scattering and randomly sampled four-phonon processes, after a fit of force constants to given forces (16 atoms, 405 three-phonon q-points): 4.4 min on 16 vCPUs (AMD EPYC).", "Together these used 9.2 vCPU-hours."]}}